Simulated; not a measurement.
{"material": "HfO2 with Ca on 6.25% of the cation sites and compensating vacancies on 3.12% of the O sites, as a (001) film at 0% biaxial strain", "series": ["HfO2 with n Ca on cation sites and n anion vacancies, in a cell of 32 formula units, as a (001) film at 0% strain: the number n changes", "Fluorite oxides with 2 Ca on cation sites and 2 anion vacancies, in a cell of 32 formula units, as a (001) film at 0% strain: the host changes", "HfO2 with 2 X on cation sites and 2 anion vacancies, in a cell of 32 formula units, as a (001) film at 0% strain: the element X changes", "HfO2 with 2 Ca on cation sites and 2 anion vacancies, in a cell of 32 formula units, as a (001) film: the strain changes"], "method": "Plane-wave PAW DFT in our DFT code, with static nuclei, in a neutral periodic cell of 32 formula units, Hf30Ca2O62. Structures were searched with the learned potential PET-MAD, which also proposed the steps, and relaxed on r²SCAN+rVV10's forces at the k-point (¼, ¼, ¼). Values in r²SCAN, PBEsol and LDA are each relaxed again in that functional, on its own lattice, and HSE06's are single points on the r²SCAN+rVV10 structures. Energies, gaps and charges are taken on four k-points that include Γ, after a search for lower electronic states, which also tries spin in the main method, and in the others if the gap is narrow. A gap is between the last filled and the first empty level there, a defect's included. The smooth cutoff is centred at 570 eV, or 510 eV in HSE06. The film is a bulk cell with no surfaces, whose plane is held at this strain from the same composition's stress-free polar phase (positive is tensile). It can stretch and shear out of that plane. The polar phase's long axis is a, its polar and spacer layers alternate along b, and its polar axis is c. Space groups are those of the pure oxides. The starting state was tested for a plateau by relaxing its atoms further, towards 0.001 eV/Å, and then its cell if they moved, and any fall of over 0.5 meV per formula unit was kept. The reversed states and any minimum on a route weren't tested so. The cations are in one fixed quasi-random arrangement. Coordinations are Hoppe's effective ones, with their weighted bond lengths. The dopants' and vacancies' sites aren't searched again in the reversed state, so it can differ in energy. Uniform reversal is a climbing elastic band on which the rows of anions along c are held in step, as is the ions' net shift along a and b. The atoms are otherwise free. A barrier is its top over the starting state. That top wasn't tested for a second unstable direction, so a lower way may lie beside it. The polarisation is half the charge that a reversal moves along c, by Berry phases. Those phases, and the images' and the reversed state's energies, are at (¼, ¼, ¼). The steepest slope is the field along c at which the band's own path would run downhill throughout. Nothing is relaxed in a field, so it only estimates the intrinsic coercive field. Real films switch by nuclei and moving walls, at lower fields. The free path holds no atoms, and its barrier depends on the cell's size. It was searched with PET-MAD, on which its way between the saddles rests. The other methods have only the saddle that is highest in the main one.", "known_errors": ["The checks against measurements give mean differences, for r²SCAN+rVV10 unless another method is named. Our marks were set beforehand. A value's is in brackets, and changes between compositions or stresses have to be within 50% of their size, with 80% going the right way.", "The polarisation by the tetragonal route, against spontaneous ones inferred from Y-doped HfO2 films: 12% off on 3 values (mark 20%). This met our marks.", "That polarisation, against √3 times the remanent one of (111) HfO2 films with Ce, Y or Zr: 2.1 times as large on 5 values (mark 20%); the changes are 46% off; 2 of 2 go the right way. This missed our marks. A remanent value counts only the part of a film that is polar and switches.", "The steepest slope of a uniform reversal's energy against its polarisation, on the route where it's least, against the coercive fields along c of (111) HfO2 films with Ce, Y or Zr: 7.7 times as large on 5 values (mark 50%). This missed our marks. Films switch by nuclei and moving walls.", "Barriers have no measured values. Other dopants weren't checked, nor the effects of vacancies or strain.", "VASP's r²SCAN+rVV10 differs by 4% on 22 barriers (of 74 meV per formula unit on average).", "In undoped crystals, on 24 barriers (of 106 meV per formula unit on average), the differences from the RPA are 5% for r²SCAN+rVV10, 7% for r²SCAN, 5% for PBEsol, 9% for LDA and 12% for HSE06.", "The free path is searched twice, the second time harder, and the lower sound one is kept. ", "Our DFT code warns that the Berry phases' mesh is coarse, but 2×2×4 k-points changed 15 polarisations by 0.3% at most.", "Another quasi-random arrangement of the dopants changed 48 uniform barriers by 11% on average, and 37 meV per formula unit at most."], "doubts": ["Some of these results are doubtful; see the notes after them."], "starting_state": {"r²SCAN+rVV10": {"a_b_c_A": [5.241, 5.023, 5.085], "angles_deg": [89.8, 90.0, 90.0], "volume_per_cation_site_A3": 33.46, "by_element": {"Ca": {"coordination": 5.9, "bond_A": 2.303, "bader_charge_e": 1.58}, "Hf": {"coordination": 6.6, "bond_A": 2.124, "bader_charge_e": 2.72}, "O": {"coordination": 3.4, "bond_A": 2.128, "bader_charge_e": -1.37}}, "mean_anion_shifts_from_fluorite_A": {"tetragonal_along_a": 0.336, "polar_along_c": 0.267, "antipolar_along_c": 0.27}, "mean_stress_in_the_plane_GPa": 0.1}, "gap_eV": {"r²SCAN+rVV10": 4.0, "HSE06": 5.15}}, "uniform_reversal": {"by the tetragonal structure": {"motion": "The threefold oxygens go back through their fluorite sites, and the same layers end polar.", "barrier_meV_per_formula_unit": {"r²SCAN+rVV10": 60.6, "r²SCAN": 59.1, "PBEsol": 56.0, "LDA": 56.6, "HSE06": 55.1}, "polarisation_uC_per_cm2": {"r²SCAN+rVV10": 44.5, "r²SCAN": 43.2, "PBEsol": 45.1, "LDA": 47.1}, "steepest_slope_as_a_field_there_and_back_MV_per_cm": {"r²SCAN+rVV10": [16.1, 10.2], "r²SCAN": [16.1, 9.8], "PBEsol": [15.4, 10.4], "LDA": [15.8, 11.1]}, "reversed_state's_energy_meV_per_formula_unit": {"r²SCAN+rVV10": 42.5, "r²SCAN": 40.7, "PBEsol": 37.8, "LDA": 38.9}, "r²SCAN+rVV10": {"tetragonal_minimum": "a distorted one, in which only 36% of the Hf and Zr that could have eight bonds keep them", "anions'_mean_travel_against_the_cations_A": 0.493, "effective_charge_of_an_anion_over_that_travel_e": -1.95, "images": {"charge_switched_uC_per_cm2": [0.0, 7.0, 15.8, 25.6, 32.9, 40.3, 46.2, 51.9, 58.7, 65.3, 71.6, 81.8, 89.1], "energy_meV_per_formula_unit": [0.0, 15.4, 40.9, 49.7, 44.7, 33.0, 23.2, 31.3, 46.4, 57.5, 60.5, 51.8, 42.5], "largest_force_left_eV_per_A": 0.06}}, "top": {"r²SCAN+rVV10": {"a_b_c_A": [5.241, 5.023, 5.091], "angles_deg": [90.6, 90.6, 90.0], "volume_per_cation_site_A3": 33.5, "by_element": {"Ca": {"coordination": 6.0, "bond_A": 2.289, "bader_charge_e": 1.58}, "Hf": {"coordination": 6.4, "bond_A": 2.119, "bader_charge_e": 2.73}, "O": {"coordination": 3.3, "bond_A": 2.126, "bader_charge_e": -1.37}}, "mean_anion_shifts_from_fluorite_A": {"tetragonal_along_a": 0.28, "polar_along_c": -0.125, "antipolar_along_c": -0.129}, "mean_stress_in_the_plane_GPa": -0.7}, "gap_eV": {"r²SCAN+rVV10": 4.36, "HSE06": 5.5}}}, "with the layers changing roles": {"motion": "The spacer layers turn polar as the polar ones turn into spacers. Halfway is the Pbcn structure, or the tetragonal one where the antipolar shift vanishes.", "barrier_meV_per_formula_unit": {"r²SCAN+rVV10": 71.5, "PBEsol": 67.8, "LDA": 67.8, "HSE06": 66.8}, "polarisation_uC_per_cm2": {"r²SCAN+rVV10": 47.0, "r²SCAN": 45.1, "PBEsol": 47.3, "LDA": 49.4}, "steepest_slope_as_a_field_there_and_back_MV_per_cm": {"r²SCAN+rVV10": [11.0, 6.1], "PBEsol": [10.5, 5.4], "LDA": [10.3, 5.0]}, "reversed_state's_energy_meV_per_formula_unit": {"r²SCAN+rVV10": 44.2, "r²SCAN": 43.3, "PBEsol": 44.5, "LDA": 47.7}, "no_field": "In r²SCAN the band takes another way, or is too irregular for one.", "antipolar_shift_near_halfway_A": {"r²SCAN+rVV10": 0.08, "r²SCAN": 0.19, "PBEsol": 0.08, "LDA": 0.05}, "r²SCAN+rVV10": {"anions'_mean_travel_against_the_cations_A": 0.517, "effective_charge_of_an_anion_over_that_travel_e": -1.96, "images": {"charge_switched_uC_per_cm2": [0.0, 6.0, 11.8, 16.8, 20.9, 25.8, 32.1, 41.0, 52.2, 63.1, 74.5, 85.0, 94.0], "energy_meV_per_formula_unit": [0.0, 6.9, 19.8, 30.5, 38.0, 45.4, 52.0, 57.0, 65.4, 71.3, 64.1, 51.0, 44.2], "largest_force_left_eV_per_A": 0.03}}, "top": {"r²SCAN+rVV10": {"a_b_c_A": [5.241, 5.023, 5.085], "angles_deg": [90.6, 91.1, 90.0], "volume_per_cation_site_A3": 33.46, "by_element": {"Ca": {"coordination": 6.3, "bond_A": 2.311, "bader_charge_e": 1.58}, "Hf": {"coordination": 6.2, "bond_A": 2.117, "bader_charge_e": 2.73}, "O": {"coordination": 3.2, "bond_A": 2.125, "bader_charge_e": -1.37}}, "mean_anion_shifts_from_fluorite_A": {"tetragonal_along_a": 0.287, "polar_along_c": -0.075, "antipolar_along_c": 0.121}, "mean_stress_in_the_plane_GPa": -0.9}, "gap_eV": {"r²SCAN+rVV10": 4.31, "HSE06": 5.44}}}, "across the cation planes": {"motion": "The threefold oxygens go on through a plane of cations, by the Pbcm structure. That moves charge the opposite way to the other two routes.", "barrier_meV_per_formula_unit": {"r²SCAN+rVV10": 156.8, "r²SCAN": 165.9, "PBEsol": 156.1, "LDA": 156.2, "HSE06": 179.9}, "polarisation_uC_per_cm2": {"r²SCAN+rVV10": 64.7, "r²SCAN": 65.6, "PBEsol": 64.5, "LDA": 64.4}, "steepest_slope_as_a_field_there_and_back_MV_per_cm": {"r²SCAN+rVV10": [19.3, 19.2], "r²SCAN": [20.0, 20.0], "PBEsol": [19.5, 19.5], "LDA": [19.9, 19.8]}, "reversed_state's_energy_meV_per_formula_unit": {"r²SCAN+rVV10": 0.0, "r²SCAN": 0.0, "PBEsol": 0.0, "LDA": -0.1}, "r²SCAN+rVV10": {"anions'_mean_travel_against_the_cations_A": 0.696, "effective_charge_of_an_anion_over_that_travel_e": -2.0, "images": {"charge_switched_uC_per_cm2": [0.0, 7.1, 16.8, 29.8, 46.3, 64.6, 82.9, 99.4, 112.4, 122.2, 129.3], "energy_meV_per_formula_unit": [0.0, 9.2, 44.4, 93.3, 138.6, 156.8, 138.6, 93.3, 44.6, 9.2, 0.0], "largest_force_left_eV_per_A": 0.05}}, "top": {"r²SCAN+rVV10": {"a_b_c_A": [5.241, 5.023, 4.998], "angles_deg": [90.0, 89.6, 90.0], "volume_per_cation_site_A3": 32.89, "by_element": {"Ca": {"coordination": 5.2, "bond_A": 2.292, "bader_charge_e": 1.59}, "Hf": {"coordination": 6.1, "bond_A": 2.111, "bader_charge_e": 2.71}, "O": {"coordination": 3.1, "bond_A": 2.106, "bader_charge_e": -1.36}}, "mean_anion_shifts_from_fluorite_A": {"tetragonal_along_a": 0.336, "polar_along_c": 0.604, "antipolar_along_c": 0.604}, "mean_stress_in_the_plane_GPa": 0.1}, "gap_eV": {"r²SCAN+rVV10": 3.89, "HSE06": 4.95}}}}, "easiest_uniform_route": {"r²SCAN+rVV10": "by the tetragonal structure", "PBEsol": "by the tetragonal structure", "LDA": "by the tetragonal structure", "HSE06": "by the tetragonal structure"}, "lowest_free_path_found": {"search": "PET-MAD relaxed 14 paths, towards 3 reversed states. The one that was kept, by its r²SCAN+rVV10 top, began as the route across the cation planes, taken by single rows of oxygen. It has 7 high summits in PET-MAD, of which r²SCAN+rVV10 refined 1.", "barrier_meV_per_formula_unit": {"r²SCAN+rVV10": 31.0, "r²SCAN": 30.4, "PBEsol": 28.0, "LDA": 30.3, "HSE06": 31.7}, "PET-MAD": {"deepest_well_on_the_way_under_both_polar_states_meV_per_formula_unit": 38}, "r²SCAN+rVV10": {"barrier_eV_per_cell": 0.99, "barrier_over_the_lowest_uniform_one": 0.51, "rows_of_oxygen_at_the_top": {"under a fifth of the way": 0, "on their way": 3, "over four fifths of the way": 5}}, "top": {"r²SCAN+rVV10": {"a_b_c_A": [5.241, 5.023, 5.102], "angles_deg": [92.7, 90.1, 90.0], "volume_per_cation_site_A3": 33.54, "by_element": {"Ca": {"coordination": 6.0, "bond_A": 2.306, "bader_charge_e": 1.58}, "Hf": {"coordination": 6.5, "bond_A": 2.123, "bader_charge_e": 2.72}, "O": {"coordination": 3.3, "bond_A": 2.126, "bader_charge_e": -1.37}}, "mean_anion_shifts_from_fluorite_A": {"tetragonal_along_a": 0.275, "polar_along_c": 0.856, "antipolar_along_c": 0.85}, "mean_stress_in_the_plane_GPa": 0.3}, "gap_eV": {"r²SCAN+rVV10": 4.07, "HSE06": 5.22}}}, "changes": {"from": "HfO2 with Ca on 6.25% of the cation sites and compensating vacancies on 3.12% of the O sites, stress-free", "the barrier to uniform reversal by the tetragonal structure, in meV per formula unit": {"r²SCAN+rVV10": 2.7, "r²SCAN": 3.1, "PBEsol": 2.8, "LDA": 2.6, "HSE06": 3.7, "methods_agree_on_the_sign": "yes"}, "the barrier to uniform reversal with the layers changing roles, in meV per formula unit": {"r²SCAN+rVV10": 3.9, "PBEsol": 3.9, "LDA": 4.3, "HSE06": 4.3, "methods_agree_on_the_sign": "yes among these, but there is no value in r²SCAN", "note": "The other case's record lists a doubt on this."}, "the barrier to uniform reversal across the cation planes, in meV per formula unit": {"r²SCAN+rVV10": 1.9, "r²SCAN": 1.7, "PBEsol": 1.9, "LDA": 2.5, "HSE06": 1.2, "methods_agree_on_the_sign": "too close to tell"}, "the barrier on the lowest free path found, in meV per formula unit": {"r²SCAN+rVV10": 4.4, "r²SCAN": -1.1, "PBEsol": 0.0, "LDA": 3.8, "HSE06": -5.0, "methods_agree_on_the_sign": "no"}, "the polarisation that reverses by the tetragonal structure, in μC/cm²": {"r²SCAN+rVV10": -0.1, "r²SCAN": -0.1, "PBEsol": 0.0, "LDA": 0.0, "methods_agree_on_the_sign": "too close to tell"}, "the polarisation that reverses across the cation planes, in μC/cm²": {"r²SCAN+rVV10": -0.1, "r²SCAN": 0.0, "PBEsol": 0.0, "LDA": 0.0, "methods_agree_on_the_sign": "too close to tell"}}, "r²SCAN+rVV10_structure_at_the_top_by_the_tetragonal_structure": {"cell_A": [[10.482, 0.0, 0.0], [0.0, 10.045, 0.0], [-0.099, -0.103, 10.181]], "fractional_positions": {"Ca": "0.9863 0.0081 0.0291; 0.2529 0.5061 0.2778", "Hf": "0.9937 0.0073 0.5361; 0.0183 0.2430 0.2733; 0.0027 0.2578 0.7780; 0.9844 0.5184 0.0329; 0.9889 0.4987 0.5194; 0.0148 0.7522 0.2788; 0.0239 0.7281 0.7690; 0.2513 0.0001 0.2696; 0.2606 0.0025 0.7726; 0.2244 0.2355 0.0088; 0.2371 0.2476 0.5283; 0.2710 0.5111 0.7858; 0.2334 0.7447 0.0322; 0.2386 0.7383 0.5273; 0.4848 0.0119 0.0286; 0.4803 0.0069 0.5209; 0.5064 0.2425 0.2828; 0.5010 0.2573 0.7787; 0.5115 0.5207 0.0165; 0.4878 0.5146 0.5203; 0.5100 0.7404 0.2760; 0.5198 0.7565 0.7719; 0.7580 0.0079 0.2797; 0.7411 0.0233 0.7672; 0.7319 0.2444 0.0344; 0.7425 0.2429 0.5185; 0.7592 0.5059 0.2790; 0.7455 0.4972 0.7559; 0.7424 0.7542 0.0355; 0.7585 0.7614 0.5290", "O": "0.1402 0.1247 0.1501; 0.1016 0.0995 0.3931; 0.1439 0.1070 0.6439; 0.1079 0.1220 0.8907; 0.0945 0.3653 0.1132; 0.1577 0.3464 0.3799; 0.0731 0.3446 0.6142; 0.1660 0.3557 0.8554; 0.1273 0.6238 0.1473; 0.1016 0.6213 0.4105; 0.1453 0.6052 0.6561; 0.1253 0.6064 0.9030; 0.1005 0.8647 0.1421; 0.1768 0.8513 0.3742; 0.0882 0.8491 0.6194; 0.1573 0.8576 0.8714; 0.3823 0.1602 0.1436; 0.3519 0.1343 0.4009; 0.3922 0.1373 0.6520; 0.3533 0.1354 0.8958; 0.4185 0.3882 0.3786; 0.3368 0.3919 0.6307; 0.4032 0.3918 0.9007; 0.3921 0.6255 0.1407; 0.3706 0.6517 0.4055; 0.3965 0.6390 0.6540; 0.3743 0.6497 0.8977; 0.3319 0.9060 0.1045; 0.4237 0.9062 0.3516; 0.3373 0.8930 0.6134; 0.4272 0.9064 0.8585; 0.6316 0.1096 0.1521; 0.6083 0.1102 0.4033; 0.6350 0.1424 0.6512; 0.5973 0.1268 0.8996; 0.5646 0.3601 0.1266; 0.6698 0.3473 0.3673; 0.5893 0.3902 0.6457; 0.6583 0.3704 0.8845; 0.6444 0.6159 0.1452; 0.6077 0.6014 0.3879; 0.6475 0.6374 0.6399; 0.6249 0.6260 0.8901; 0.5768 0.8544 0.1181; 0.6667 0.8510 0.3756; 0.5993 0.8869 0.6340; 0.6863 0.8734 0.8834; 0.8722 0.1533 0.1628; 0.8593 0.1272 0.4097; 0.8880 0.1350 0.6536; 0.8461 0.1416 0.8969; 0.8260 0.4063 0.1082; 0.9144 0.3920 0.3623; 0.8321 0.3894 0.6149; 0.9142 0.4198 0.8614; 0.8866 0.6379 0.1646; 0.8516 0.6269 0.4127; 0.8954 0.6247 0.6563; 0.8917 0.6912 0.9161; 0.8360 0.8911 0.1397; 0.9098 0.8803 0.3980; 0.8522 0.8871 0.6613"}}, "notes_on_the_results": {"doubts": ["In r²SCAN the band with the layers changing roles settled on another way than in r²SCAN+rVV10, so its top (55.0 meV per formula unit) isn't counted as this route's barrier.", "In PET-MAD the free path passes through a structure 38 meV per formula unit below both polar states. The barrier that is given counts from the start, and the climb out of that structure is larger."]}, "run_times": ["tighter r²SCAN+rVV10 relaxations of the phases in our DFT code, 6 runs (94 atoms): 57 to 148 s each on 8 vCPUs (AMD EPYC 9755, Intel Xeon).", "one route's r²SCAN+rVV10 relaxations and elastic bands in our DFT code, with starts and steps from PET-MAD, 4 runs (94 atoms): 707 to 1,236 s each on 8 vCPUs (AMD EPYC 9755).", "a search for paths with PET-MAD, and its r²SCAN+rVV10 saddles in our DFT code, 2 runs (94 atoms): 1,095 to 2,173 s each on 16 vCPUs (Intel Xeon 6975P-C, Intel Xeon Platinum 8488C).", "r²SCAN+rVV10 single points in our DFT code, with a search for lower electronic states and Bader charges (94 atoms): 2,550 s on 8 vCPUs (AMD EPYC 9755).", "the phases, bands and saddle relaxed again in r²SCAN, in our DFT code, with steps from PET-MAD (94 atoms): 3,128 s on 8 vCPUs (AMD EPYC 9755).", "tighter r²SCAN relaxations of the phases in our DFT code (94 atoms): 393 s on 8 vCPUs (AMD EPYC 9755).", "r²SCAN single points in our DFT code, with a search for lower electronic states (94 atoms): 1,227 s on 8 vCPUs (AMD EPYC 9755).", "the phases, bands and saddle relaxed again in PBEsol, in our DFT code, with steps from PET-MAD (94 atoms): 1,586 s on 8 vCPUs (AMD EPYC 9755).", "tighter PBEsol relaxations of the phases in our DFT code (94 atoms): 349 s on 8 vCPUs (AMD EPYC 9755).", "PBEsol single points in our DFT code, with a search for lower electronic states (94 atoms): 241 s on 8 vCPUs (AMD EPYC 9755).", "the phases, bands and saddle relaxed again in LDA, in our DFT code, with steps from PET-MAD (94 atoms): 2,112 s on 8 vCPUs (AMD EPYC 9755).", "tighter LDA relaxations of the phases in our DFT code (94 atoms): 243 s on 8 vCPUs (AMD EPYC 9755).", "LDA single points in our DFT code, with a search for lower electronic states (94 atoms): 276 s on 8 vCPUs (AMD EPYC 9755).", "HSE06 single points in our DFT code, with a search for lower electronic states (94 atoms): 77 s on one H100.", "r²SCAN+rVV10 single points in our DFT code, with a search for lower electronic states and Berry phases (94 atoms): 2,542 s on 8 vCPUs (AMD EPYC 9755).", "r²SCAN single points in our DFT code, with a search for lower electronic states and Berry phases (94 atoms): 3,513 s on 8 vCPUs (AMD EPYC 9755).", "PBEsol single points in our DFT code, with a search for lower electronic states and Berry phases (94 atoms): 832 s on 8 vCPUs (AMD EPYC 9755).", "LDA single points in our DFT code, with a search for lower electronic states and Berry phases (94 atoms): 885 s on 8 vCPUs (AMD EPYC 9755)."]}